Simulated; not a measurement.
{"material": "C2/m Ni₃Sn₄(001) on Fm-3m Co₂MnSn(110)", "family": "joints between two conductors", "design": {"substrate": "Co2MnSn", "film": "Ni3Sn4", "fit": 1}, "method": "One abrupt interface between two stoichiometric slabs in vacuum, at 0 K, with the film strained to the substrate. Indices are on the axes of each space group's standard setting. Each crystal was relaxed beforehand in r²SCAN+rVV10 in VASP. The learned potential PET-MAD ranked its faces and endings, and with D3 chose the arrangement, and but for magnetic metals and some other magnets set the film's thinning and inner displacements and each slab's far face, which DFT holds as they are. r²SCAN+rVV10 in our DFT code (PAW, 480 eV, dipole correction) relaxed up to 6 Å on each side of the interface, and the same atoms of each slab alone, for up to three pairs of endings. The values are those of the pair with the highest work of separation less the cost of its two cuts, which is the potential's less what the bare slabs gain in DFT.", "check_against_measurements": {"summary": "The works were compared with published values for 30 pairs. The 6 pairs of solid elements, whose values rest on estimated surface energies, were 0.27 J/m² off (root mean square), but the 24 of a metal on a carbide, nitride or boride, mostly measured as liquid drops and then raised by 28% (the median by which the solid metals' calculated surface energies exceed their liquids' measured surface tensions), were 1.3 J/m² too high on average, and their differences hardly beat predicting none (1.15 against 1.26 J/m²). The work functions of 41 faces, nearly all of elements, were 0.31 eV off, and 0.11 eV too low on average. Works between other compounds, and the distance, are unchecked. About a fifth of the library was added after this comparison: most of its magnets, ordered alloys and semimetals, every crystal of over 24 atoms, and those with Pr, Nd or a noble gas.", "properties": {"work of separation": {"bar": "missed, with an error in a change of 1.18 J/m², against a bar of 0.45 and 1.44 for predicting no change", "least_change_taken_as_resolved": "1.45 J/m²"}, "contact potential": {"bar": "missed, with an error in a change of 0.41 eV, against a bar of 0.30 and 0.82 for predicting no change", "least_change_taken_as_resolved": "0.45 eV"}}}, "warnings": ["r²SCAN often makes a magnetic metal's moments too large, as it may Co₂MnSn's.", "Nothing tests how far the two crystals would react in time, or whether this interface could be grown. Other faces, endings or oxygen contents can give very different values."], "substrate": {"formula": "Co2MnSn", "space_group": "Fm-3m", "lattice_lengths_A": [5.935, 5.935, 5.935], "face": "(110)", "cells_in_the_ending": 1, "outer_planes_before_relaxing": "Co₂MnSn, Co₂MnSn at 2.1 Å", "on_the_relaxed_bare_face": "each element's outermost atom lies at a depth of 0.0 Å for Sn, 0.1 Å for Co and 0.2 Å for Mn", "bare_work_function_eV": 4.55}, "film": {"formula": "Ni3Sn4", "space_group": "C2/m", "lattice_lengths_A": [12.135, 4.041, 5.201], "face": "(001)", "cells_in_the_ending": 1, "outer_planes_before_relaxing": "NiSn, Sn at 0.7 Å, Ni at 1.7 Å, Sn at 2.6 Å", "on_the_relaxed_bare_face": "each element's outermost atom lies at a depth of 0.0 Å for Sn and 0.1 Å for Ni", "note": "The lattice lengths are the unstrained crystal's, and the bare levels the strained film's.", "bare_work_function_eV": 4.4}, "fit": "2 cells of Ni₃Sn₄(001) on 2 of Co₂MnSn(110), with [010] along [1-10], in 49.8 Å² and 90 atoms; the film is strained by +3.9% and −2.2% in the plane and −0.8% along its normal", "values": {"work_of_separation_J_per_m2": 2.46, "shortest_distance_across_A": 2.56, "contact_potential_eV": -0.15}, "standard_errors": {}, "definitions": {"work_of_separation_J_per_m2": "The energy to part the interface into two relaxed slabs, with the film still strained.", "shortest_distance_across_A": "The shortest distance between an atom of the substrate and one of the film.", "contact_potential_eV": "The film's work function less the substrate's, on the bare faces that join."}, "search": ["the learned potential PET-MAD, with D3's dispersion, relaxed 32 placings, and has a work of separation of 2.74 J/m² for this one", "Co₂MnSn ends, before relaxing and in one cell of its face, in Co₂MnSn, Co₂MnSn at 2.1 Å", "Ni₃Sn₄ ends, before relaxing and in one cell of its face, in NiSn, Sn at 0.7 Å, Ni at 1.7 Å, Sn at 2.6 Å", "the potential has no spin, and was given Ni in place of Co and Cr in place of Mn", "in the search, magnetic Co₂MnSn kept its bulk's structure throughout"], "other_endings": [], "bonding": "shortest distance across 2.56 Å (Ni–Co, the film's atom first); contacts within 1.17 times their covalent radii and 0.7 Å of both atoms' shortest: Ni–Co 4.0 per nm² at 2.56 Å, Sn–Co 16.1 per nm² at 2.61–3.03 Å, Ni–Sn 4.0 per nm² at 2.63 Å, Sn–Mn 4.0 per nm² at 2.68 Å, Ni–Mn 4.0 per nm² at 2.70 Å, Sn–Sn 4.0 per nm² at 3.01 Å", "magnetism": ["bulk Co₂MnSn is ferromagnetic, with 1.0 µB on Co and 3.4 µB on Mn and 5.2 µB for each formula unit, which came lowest from 10 collinear starts in VASP's r²SCAN before it was relaxed, by 96 meV for each magnetic atom; longer and non-collinear orders weren't tried, and the real crystal's may differ", "in our DFT code's spheres, which differ from VASP's, its magnetic atoms nearest the interface have 1.2 to 1.3 µB on Co and 3.4 µB on Mn, against 1.6 µB on Co and 3.6 µB on Mn at the bare face; inside the slab they have 1.1 µB on Co and 3.4 µB on Mn", "with spins started as in the bulk, the joined cell has 68.0 µB, and its parts 70.1"], "moments_of_the_structures_atoms_bohr_magnetons": [1.59, 1.58, 3.75, -0.06, 1.14, 1.14, 3.41, -0.05, 1.06, 1.08, 3.39, -0.06, 1.08, 1.1, 3.38, -0.05, 1.2, 1.17, 3.43, -0.05, 1.24, 1.31, 3.45, -0.04, 1.59, 1.58, 3.75, -0.06, 1.14, 1.14, 3.41, -0.05, 1.06, 1.08, 3.39, -0.06, 1.08, 1.1, 3.38, -0.05, 1.2, 1.17, 3.43, -0.05, 1.24, 1.31, 3.45, -0.04, 0.0, 0.0, -0.0, 0.0, -0.0, 0.0, 0.0, -0.0, -0.0, 0.0, -0.0, -0.0, 0.0, 0.02, -0.02, -0.0, 0.0, -0.06, -0.0, -0.02, 0.01, 0.0, 0.0, -0.0, 0.0, -0.0, 0.0, 0.0, -0.0, -0.0, 0.0, -0.0, -0.0, 0.0, 0.02, -0.02, -0.0, 0.0, -0.06, -0.0, -0.02, 0.01], "structure": {"cell_A": [[4.197, 0.0, 0.0], [0.0, 11.871, 0.0], [0.0, 0.0, 40.32]], "symbols": "Co Co Mn Sn Co Co Mn Sn Co Co Mn Sn Co Co Mn Sn Co Co Mn Sn Co Co Mn Sn Co Co Mn Sn Co Co Mn Sn Co Co Mn Sn Co Co Mn Sn Co Co Mn Sn Co Co Mn Sn Ni Sn Sn Ni Sn Sn Ni Ni Sn Sn Ni Sn Sn Ni Ni Sn Sn Ni Sn Sn Ni Ni Sn Sn Ni Sn Sn Ni Ni Sn Sn Ni Sn Sn Ni Ni Sn Sn Ni Sn Sn Ni", "substrate_atoms": 48, "positions_from_the_learned_potential_A": [[0.0, 4.45, 7.33], [0.0, 1.48, 7.33], [2.1, 2.97, 7.33], [2.1, 0.0, 7.33], [2.1, 1.48, 9.42], [2.1, 4.45, 9.42], [0.0, 0.0, 9.42], [0.0, 2.97, 9.42], [0.0, 4.45, 11.52], [0.0, 1.48, 11.52], [2.1, 2.97, 11.52], [2.1, 0.0, 11.52], [2.1, 1.48, 13.62], [2.1, 4.45, 13.62], [0.0, 0.0, 13.62], [0.0, 2.97, 13.62], [0.0, 4.45, 15.72], [0.0, 1.48, 15.72], [2.1, 2.97, 15.72], [2.1, 0.0, 15.72], [2.1, 1.48, 17.82], [2.1, 4.45, 17.82], [0.0, 0.0, 17.82], [0.0, 2.97, 17.82], [0.0, 10.39, 7.33], [0.0, 7.42, 7.33], [2.1, 8.9, 7.33], [2.1, 5.94, 7.33], [2.1, 7.42, 9.42], [2.1, 10.39, 9.42], [0.0, 5.94, 9.42], [0.0, 8.9, 9.42], [0.0, 10.39, 11.52], [0.0, 7.42, 11.52], [2.1, 8.9, 11.52], [2.1, 5.94, 11.52], [2.1, 7.42, 13.62], [2.1, 10.39, 13.62], [0.0, 5.94, 13.62], [0.0, 8.9, 13.62], [0.0, 10.39, 15.72], [0.0, 7.42, 15.72], [2.1, 8.9, 15.72], [2.1, 5.94, 15.72], [2.1, 7.42, 17.82], [2.1, 10.39, 17.82], [0.0, 5.94, 17.82], [0.0, 8.9, 17.82], [1.04, 5.86, 32.9], [3.14, 4.29, 32.99], [1.04, 1.46, 32.55], [1.05, 3.76, 31.49], [1.05, 6.12, 30.47], [3.15, 3.35, 29.97], [1.05, 1.71, 29.8], [3.15, 1.35, 28.18], [3.15, 5.61, 28.05], [1.05, 2.85, 27.45], [1.05, 5.15, 26.5], [3.15, 1.51, 25.55], [3.15, 4.68, 24.95], [1.05, 3.0, 24.83], [3.12, 2.66, 23.22], [1.1, 1.01, 23.06], [0.93, 4.19, 22.5], [0.92, 6.52, 21.56], [2.85, 2.89, 20.55], [2.79, 6.04, 19.97], [0.69, 4.44, 19.92], [3.14, 11.79, 32.9], [1.05, 10.22, 32.99], [3.14, 7.4, 32.55], [3.15, 9.69, 31.49], [3.15, 0.18, 30.47], [1.05, 9.29, 29.97], [3.15, 7.65, 29.8], [1.05, 7.29, 28.18], [1.05, 11.55, 28.05], [3.15, 8.79, 27.45], [3.15, 11.08, 26.5], [1.05, 7.44, 25.55], [1.05, 10.62, 24.95], [3.15, 8.94, 24.83], [1.07, 8.59, 23.22], [3.1, 6.94, 23.06], [3.27, 10.12, 22.49], [3.28, 0.58, 21.56], [1.35, 8.82, 20.55], [1.41, 0.11, 19.97], [3.5, 10.37, 19.92]], "relaxed_positions_A": [[0.0, 4.45, 7.33], [0.0, 1.48, 7.33], [2.1, 2.97, 7.33], [2.1, 0.0, 7.33], [2.1, 1.48, 9.42], [2.1, 4.45, 9.42], [0.0, 0.0, 9.42], [0.0, 2.97, 9.42], [0.0, 4.45, 11.52], [0.0, 1.48, 11.52], [2.1, 2.97, 11.52], [2.1, 0.0, 11.52], [2.1, 1.49, 13.63], [2.1, 4.45, 13.63], [-0.0, 0.0, 13.62], [0.0, 2.97, 13.62], [0.02, 4.45, 15.72], [-0.01, 1.48, 15.73], [2.12, 2.97, 15.72], [2.08, 0.0, 15.72], [2.12, 1.49, 17.91], [2.21, 4.46, 17.89], [-0.09, -0.01, 17.73], [0.1, 2.96, 17.8], [0.0, 10.39, 7.33], [0.0, 7.42, 7.33], [2.1, 8.9, 7.33], [2.1, 5.94, 7.33], [2.1, 7.42, 9.42], [2.1, 10.39, 9.42], [0.0, 5.94, 9.42], [0.0, 8.9, 9.42], [0.0, 10.39, 11.52], [0.0, 7.42, 11.52], [2.1, 8.9, 11.52], [2.1, 5.94, 11.52], [2.1, 7.42, 13.63], [2.1, 10.38, 13.63], [0.01, 5.94, 13.62], [-0.0, 8.9, 13.62], [-0.03, 10.39, 15.72], [0.0, 7.42, 15.73], [2.07, 8.91, 15.72], [2.12, 5.94, 15.72], [2.07, 7.43, 17.91], [1.99, 10.4, 17.89], [0.09, 5.93, 17.73], [-0.1, 8.9, 17.8], [1.04, 5.85, 32.83], [3.14, 4.27, 32.93], [1.04, 1.45, 32.48], [1.05, 3.74, 31.42], [1.05, 6.1, 30.4], [3.15, 3.34, 29.91], [1.05, 1.7, 29.73], [3.15, 1.34, 28.11], [3.15, 5.6, 27.98], [1.05, 2.84, 27.38], [1.05, 5.13, 26.43], [3.15, 1.49, 25.48], [3.15, 4.67, 24.89], [1.05, 2.99, 24.76], [3.13, 2.62, 23.12], [1.11, 0.98, 23.02], [0.93, 4.15, 22.42], [0.9, 6.52, 21.52], [2.78, 2.86, 20.4], [2.82, 6.03, 19.98], [0.64, 4.43, 19.91], [3.14, 11.78, 32.83], [1.05, 10.21, 32.93], [3.14, 7.39, 32.48], [3.15, 9.68, 31.42], [3.15, 0.17, 30.4], [1.05, 9.28, 29.91], [3.15, 7.64, 29.73], [1.05, 7.28, 28.11], [1.05, 11.54, 27.98], [3.15, 8.78, 27.38], [3.15, 11.07, 26.43], [1.05, 7.43, 25.48], [1.05, 10.61, 24.89], [3.15, 8.93, 24.76], [1.07, 8.56, 23.12], [3.08, 6.92, 23.02], [3.26, 10.09, 22.42], [3.3, 0.58, 21.52], [1.42, 8.79, 20.4], [1.38, 0.09, 19.98], [3.55, 10.37, 19.91]], "largest_force_eV_per_A": 0.059}, "run_times": ["structure search with the learned potential PET-MAD and D3 (90 atoms): 125 s on 16 vCPUs (AMD EPYC).", "r²SCAN+rVV10 relaxation of a slab in our DFT code, 3 runs (42 to 90 atoms): 108 to 1,237 s each on 16 vCPUs (AMD EPYC, Intel Xeon).", "r²SCAN+rVV10 single point of a slab in our DFT code (90 atoms): 507 s on 60 vCPUs (Intel Xeon).", "r²SCAN+rVV10 single point of a slab in our DFT code, 2 runs (42 to 48 atoms): 72 to 117 s each on 16 vCPUs (AMD EPYC)."]}